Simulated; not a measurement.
{"formula": "Rb2LiRuBr6", "space_group": "C2/m", "property": "magnetic ground state among collinear orders", "method": {"name": "r²SCAN+rVV10", "program": "dft", "known_error": "On insulators without a U in our tests, it told rightly whether a magnet has a net moment or is an antiferromagnet in 124 of 135, missed measured ordered moments by 0.4 μB on average, and gave an order to 9 of 22 that really have none. Its competing phases and elements may have used any of our builds. Put on one zero, their energies agreed within 0.13 meV per atom in nine of ten, but about one magnetic run in fifty ended in another state."}, "notes": ["The moments are spins alone, and a site's is that within a sphere whose radius is about 0.4 of its atom's shortest bond. That holds only a third to three quarters of a 4d or 5d ion's spin.", "Without a U, the gap in r²SCAN+rVV10 of a compound with moments on an open d shell can be several times too narrow."], "caution": "Some of these results are doubtful; see the notes after them.", "structure": {"cell": {"a": 12.604, "b": 7.296, "c": 6.281, "beta": 92.73}, "sites": [["Rb", "4i", 0.3302, 0, 0.2669], ["Li", "2a", 0, 0, 0], ["Ru", "2c", 0, 0, 0.5], ["Br", "4i", 0.1641, 0, 0.749], ["Br", "8j", 0.0804, 0.2454, 0.2755]], "relaxed_in": "r²SCAN+rVV10", "starting_structure": "a calculated one, made by putting other elements into a structure from the Materials Project or the Crystallography Open Database and relaxing it with the learned potential PET-OMat"}, "values": {"magnetic_order": "antiferromagnetic", "kind_of_order_is_decided_in_this_method": false, "net_moment_μB_per_formula_unit": 0.0, "site_moments_μB": {"Ru": [0.77, -0.77]}, "list_of_orders_from_another_structure_or_filling": [{"order": "the ground state's order (spins opposed in all of the Ru–Ru pairs at 6.23 Å and 2/3 at 7.27 Å)", "energy_meV_per_magnetic_atom": -104}, {"order": "spins opposed in none of the Ru–Ru pairs at 6.23 Å and 2/3 at 7.27 Å", "energy_meV_per_magnetic_atom": -96}, {"order": "parallel spins", "energy_meV_per_magnetic_atom": 0}, {"order": "spins opposed in all of the Ru–Ru pairs at 6.23 Å and none at 7.27 Å", "energy_meV_per_magnetic_atom": 2.5}]}, "ground_state": {"method": "r²SCAN+rVV10", "program": "dft", "energy_above_hull_meV_per_atom": 1}, "notes_on_the_results": {"notes": ["By their coarse meshes of k-points, the list's energies can be several meV off.", "The crystal's relaxation began in space group P-3m1 with 10 atoms in the primitive cell, and didn't keep that symmetry.", "The magnetic order is undecided, since the lowest states are too close to rank with confidence. One of them has a net moment of 1.0 μB per formula unit, and the values are for another. Spins are opposed in all of the Ru–Ru pairs at 6.28 Å and in 2/3 at 7.29 Å. With its spins parallel, the net moment is 1.00 μB per formula unit, which counts the spin outside the spheres too.", "This is the lowest state found from seven collinear starts. The list's distances and energies, per Ru, are from rougher runs with fewer k-points, on the structure to which parallel spins first relaxed. With the two compared states relaxed and with the full k-points, this state lies 0.4 meV per Ru below parallel spins. The list leaves out the state without moments, which lies at +139. In the list, the states at 0 and +2.5 are metals.", "The starting structure's symmetry leaves electrons in a partly filled degenerate level, which this order's lower symmetry splits. Parallel spins weren't found with the same distortion, so the small difference between the two may hold more than a coupling of the spins.", "The list is from before parallel spins gained 118 meV per Ru, so its differences hold much of that gain, and aren't couplings of the spins.", "The ground state leaves out spin–orbit coupling, which is strong on Ru, and can change or remove the moments, and with them the order and any gap."]}}